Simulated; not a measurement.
{"formula": "CsLiPbBr4", "space_group": "P2_1/m", "property": "refractive index and optical absorption", "method": {"name": "r²SCAN with spin–orbit coupling, by independent particles, with the shift that would give HSE06's gap without the coupling, and without excitons, local fields or phonons", "program": "dft", "known_error": "In our tests it missed 15 measured gaps of compounds of Tl, Pb or Bi by 0.4 eV on average, mostly too low, and eight refractive indices were 4% too high."}, "notes": ["Each transition is smeared by 0.1 eV, which limits how well an onset is placed.", "If this is a halide perovskite, its gap with the coupling is far too narrow: in our tests by 0.5 eV with germanium, and in static cubic cells by 1.1 to 2.1 with tin and 1.5 with lead.", "The remaining notes are on the crystal's structure and ground state.", "Without spin–orbit coupling, the gap in r²SCAN+rVV10 of a halide of Tl or Pb is typically about 10% too narrow.", "With spin–orbit coupling a gap in r²SCAN+rVV10 is usually too narrow, so it needn't be nearer the real one than the gap without."], "structure": {"cell": {"a": 6.832, "b": 7.347, "c": 9.822, "beta": 111.6}, "sites": [["Cs", "2e", 0.2438, 0.25, 0.4396], ["Li", "2e", 0.7087, 0.25, 0.8167], ["Pb", "2e", 0.2763, 0.25, 0.9517], ["Br", "2e", 0.9003, 0.25, 0.6506], ["Br", "2e", 0.9371, 0.25, 0.073], ["Br", "4f", 0.4644, 0.509, 0.7833]], "relaxed_in": "r²SCAN+rVV10", "starting_structure": "a calculated one from the Alexandria database"}, "values": {"refractive_index_at_long_wavelengths": 1.97, "electronic_permittivity": 3.89, "refractive_index_at_589_nm": 2.06, "refractive_index_at_589_nm_by_polarisation": {"along b": 2.0, "nearly perpendicular to the bc plane": 2.05, "at 6° from c": 2.12}, "birefringence_at_long_wavelengths": 0.103, "birefringence_at_589_nm": 0.118, "abbe_number": 15, "onset_of_direct_absorption_at_1_per_μm_eV": 3.72, "onset_above_band_gap_eV": 0.06, "onset_of_direct_absorption_at_10_per_μm_eV": 3.75, "direct_absorption_at_589_nm_per_μm": 0, "efficiency_of_an_ideal_solar_cell_0.5_μm_thick_by_direct_absorption_percent": 0.5}, "ground_state": {"method": "r²SCAN+rVV10", "program": "dft", "energy_above_hull_meV_per_atom": 31, "magnetic_order": "none"}, "notes_on_the_results": {"notes": ["Every transition is moved up by 0.50 eV, which without the coupling would make the least direct gap 4.43 eV, as in HSE06. The coupling narrows r²SCAN's least direct gap by 0.70 eV, to 3.22 eV, which the shift makes 3.72 eV. It narrows r²SCAN's band gap by 0.71 eV, and the same change turns the 4.38 eV in HSE06 into 3.66 eV.", "All polarisations reach 1 per μm together, at 3.72 eV.", "Up to 11 eV, the mean ε₂, smoothed by 0.1 eV, has peaks of 2.7 at 4.0 eV, 3.5 at 4.6 eV, 4.8 at 6.3 eV and 3.3 at 8.8 eV.", "Without the coupling, by the same functional and shift, absorption would reach 1 per μm at 4.43 eV, which is 0.05 eV above its band gap of 4.38 eV; the spread between polarisations would be 0.17 eV; the index at 589 nm would be 2.01; the Abbe number would be 20.1; a film's efficiency would be 0.0%."]}, "run_times": {"this_property": ["r²SCAN single point (14 atoms, 24 k-points): 11 s on 4 vCPUs (Intel Xeon).", "r²SCAN single point (14 atoms, 90 k-points): 12 s on 16 vCPUs (Intel Xeon).", "r²SCAN single point with band energies, 2 runs (14 atoms, 24 k-points): 11 s (bands at 61 k-points) and 13 s (bands at 75 k-points) on 16 vCPUs (Intel Xeon).", "r²SCAN single point with band energies (14 atoms, 24 k-points, bands at 15 k-points): 19 s on 4 vCPUs (Intel Xeon).", "HSE06 single point with band energies (14 atoms, 12 k-points, bands at 10 k-points): 23 s on 16 vCPUs (Intel Xeon).", "r²SCAN+SOC single point with band energies (14 atoms, 24 k-points, with a search for the band edges over many further k-points): 25 s on 16 vCPUs (Intel Xeon).", "r²SCAN+SOC single point with independent-particle optics (14 atoms, 80 k-points, 640-point k-mesh for the optics, 268 bands): 13 min on 16 vCPUs (Intel Xeon).", "r²SCAN single point with independent-particle optics (14 atoms, 80 k-points, 640-point k-mesh for the optics, 134 bands): 1.9 min on 16 vCPUs (Intel Xeon).", "r²SCAN single point with independent-particle optics (14 atoms, 36 k-points, 134 bands, k·p interpolation between the k-points): 79 s on 4 vCPUs (Intel Xeon).", "Together these used 4.5 vCPU-hours."]}}